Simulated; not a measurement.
{"formula": "PuBr3Cl", "space_group": "Imma", "property": "band gap", "method": {"name": "HSE06, without phonons or spin–orbit coupling", "program": "dft", "known_error": "We have no test on such magnets, and in our tests on four magnetic dioxides of actinides HSE06 missed the measured gap by 0.3 eV on average."}, "notes": ["Whether the gap is direct is judged in the zone of the magnetic cell, which is twice as large as the crystal's primitive cell and folds its bands.", "Spin–orbit coupling, which is left out, splits a partly filled f shell, and may change this gap markedly.", "The remaining notes are on the crystal's structure and ground state.", "A partly filled 5f shell has several states in r²SCAN, and a calculation can end in one that is up to 0.1 eV per atom above the lowest, with another gap and another ranking of the magnetic orders.", "r²SCAN puts the filled 5f levels of plutonium too high and the empty ones too low, so the real gap may be much wider than r²SCAN's, as it was by 1.5 to 2 eV in our tests of three dioxides.", "r²SCAN+rVV10 can choose the wrong magnetic order, or give one to a crystal that really has none."], "caution": "The crystal's structure or ground state is in some doubt; see the notes after the results.", "values": {"band_gap_eV": 1.73, "gap_type": "indirect", "least_direct_gap_eV": 1.77, "band_gap_with_spin_orbit_eV": null}, "structure": {"cell": {"a": 8.44, "b": 9.073, "c": 8.646}, "sites": [["Pu", "4c", 0.25, 0.25, 0.25], ["Br", "4e", 0, 0.25, 0.0324], ["Br", "8g", 0.25, 0.5427, 0.25], ["Cl", "4e", 0, 0.25, 0.4431]], "relaxed_in": "r²SCAN+rVV10", "starting_structure": "a calculated one from the Alexandria database"}, "ground_state": {"method": "r²SCAN+rVV10", "program": "dft", "energy_above_hull_meV_per_atom": 46, "band_gap_eV": 0.94, "band_gap_with_spin_orbit_eV": 0.79, "magnetic_order": "antiferromagnetic", "kind_of_order_is_decided_in_this_method": false}, "notes_on_the_results": {"notes": ["HSE06 with spin–orbit coupling isn't set up here for magnets. The change that the coupling makes in r²SCAN+rVV10 would leave a gap of 1.58 eV, but what it does to this partly filled shell there needn't hold in HSE06.", "The remaining notes are on the crystal's structure and ground state.", "The ground state's moments on plutonium are the spins alone, without the orbital moments that spin–orbit coupling brings. The real moments on plutonium, and their order, may be quite different, or they may vanish.", "The magnetic order is undecided, since the lowest states are too close to rank with confidence.", "The gap depends on the order: in r²SCAN+rVV10 and on the same k-points, another state, with a net moment of 4.0 μB per formula unit, has a gap that is 0.13 eV narrower."]}, "run_times": {"this_property": ["HSE06 single point with band energies, 2 runs (20 atoms, 16 k-points, bands at 3 k-points, spin-polarised): 6.5 to 7.2 min each on 32 vCPUs (Intel Xeon).", "PBEsol+U single point, 2 runs (20 atoms, 4 k-points, spin-polarised): 15 to 37 s each on 4 vCPUs (Intel Xeon).", "PBEsol+U search for the lowest filling of the orbitals (20 atoms, 4 k-points, spin-polarised, light settings): 2.5 min on 4 vCPUs (Intel Xeon).", "Together these used 7.5 vCPU-hours."]}}